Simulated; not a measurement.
{"formula": "Hf5Fe4Zn", "space_group": "P4/mmm", "property": "altermagnetism and spin splitting", "method": {"name": "r²SCAN", "program": "dft", "known_error": "Its classing of a given order agreed with a second analysis for all 137 antiferromagnets in our tests, so it is as sure as the calculated order and structure."}, "notes": ["The values leave out spin–orbit coupling.", "The remaining notes are on the crystal's structure and ground state.", "r²SCAN puts the magnetic metals Cr, Fe and Co too low in energy beside many of their compounds, so one that has been made can seem unstable, most of all where that element is among its competing phases.", "r²SCAN can give a metal moments that are too large, or that the real one lacks, and can choose the wrong order."], "values": {"is_altermagnet": false, "largest_spin_moment_within_a_sphere_μB": 1.29}, "structure": {"cell": {"a": 3.173, "c": 15.88}, "sites": [["Hf", "1a", 0, 0, 0], ["Hf", "2g", 0, 0, 0.1948], ["Hf", "2g", 0, 0, 0.3893], ["Fe", "2h", 0.5, 0.5, 0.098], ["Fe", "2h", 0.5, 0.5, 0.2959], ["Zn", "1d", 0.5, 0.5, 0.5]], "relaxed_in": "r²SCAN", "starting_structure": "a calculated one from the Alexandria database"}, "ground_state": {"method": "r²SCAN", "program": "dft", "energy_above_hull_meV_per_atom": 59, "magnetic_order": "antiferromagnetic"}, "notes_on_the_results": {"notes": ["In the calculated order, spins are opposed in all of the Fe1–Fe1 pairs at 3.11 Å and in all of the Fe1–Fe2 pairs at 3.14 Å. An element's sites are numbered as they come in the structure. The real crystal's pattern can be another.", "It isn't an altermagnet, since an inversion takes one spin's atoms to the other's, which makes the two spins' bands the same at every k-point. None of the orders that were searched is one."]}}